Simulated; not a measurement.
{"formula": "FrMnHP3O10", "space_group": "C2", "property": "relaxed structure and formation energy", "method": {"name": "r²SCAN+U (U = 1.7 eV on Mn)", "program": "dft", "known_error": "On oxides and halides with a U in our tests, it missed measured formation enthalpies by 0.03 eV per atom and volumes by 1% on average."}, "notes": ["DFT took every step of the relaxation. No distortion of lower symmetry was looked for, except any that an order of spins or orbitals brings, so the crystal may be unstable against one.", "The values with spin–orbit coupling rest on a further run, with no atom moved and the spins started along c. All the others leave it out.", "The hull is built from a list of measured and predicted phases of these elements, in the same method. Most of those were relaxed by a learned potential and then loosely by DFT, which in a few left the potential's cell as it was.", "The energies of the metals with a U, and of O₂, F₂ and Cl₂, each have a shift that is fitted to measured formation enthalpies.", "A label such as P1 counts that element's sites, in the structure's order.", "Our list of phases has no other structure of this formula, so none was compared.", "Nearly all the compounds of Fr from which the hull is built are copies of like elements' compounds, so a missing competing phase is likelier than usual.", "Francium has no stable isotope, so this crystal is radioactive.", "Its gap is called direct or indirect in the zone of the magnetic cell, which is twice as large as the crystal's primitive cell and folds its bands.", "In our tests on oxides, the gap in r²SCAN with a U missed measured ones by 0.5 eV on average, and was about as often too wide as too narrow.", "r²SCAN+U can choose the wrong magnetic order, or give one to a crystal that really has none."], "caution": "Some of these results are doubtful; see the notes after them.", "structure": {"cell": {"a": 8.956, "b": 8.748, "c": 6.576, "beta": 113.01}, "sites": [["Fr", "2a", 0, 0, 0], ["Mn", "2b", 0, 0.3339, 0.5], ["H", "2b", 0, 0.7456, 0.5], ["P", "2a", 0, 0.4345, 0], ["P", "4c", 0.1765, 0.6159, 0.39], ["O", "4c", 0.0509, 0.7406, 0.357], ["O", "4c", 0.0648, 0.3478, 0.8571], ["O", "4c", 0.1419, 0.5483, 0.1473], ["O", "4c", 0.1502, 0.1699, 0.5247], ["O", "4c", 0.1637, 0.4855, 0.5363]], "relaxed_in": "r²SCAN+U (U = 1.7 eV on Mn)", "before_relaxation": {"source": "a guess, made by putting other elements into another crystal's structure, with its cell estimated from like compounds, by learned potentials and a fit to DFT's volumes", "space_group": "C2", "cell": {"a": 9.026, "b": 8.689, "c": 6.557, "beta": 113.09}, "sites": [["Fr", "2a", 0, 0, 0], ["Mn", "2b", 0, 0.3312, 0.5], ["H", "2b", 0, 0.7482, 0.5], ["P", "2a", 0, 0.4317, 0], ["P", "4c", 0.1774, 0.6153, 0.3922], ["O", "4c", 0.0548, 0.7432, 0.36], ["O", "4c", 0.0644, 0.3438, 0.857], ["O", "4c", 0.1407, 0.5466, 0.1481], ["O", "4c", 0.1493, 0.1671, 0.5236], ["O", "4c", 0.1628, 0.4849, 0.5394]]}}, "values": {"formation_energy_eV_per_atom": -2.321, "energy_above_hull_meV_per_atom": 0, "band_gap_eV": 1.22, "gap_is_direct": false, "least_direct_gap_eV": 1.53, "density_g_per_cm3": 3.72, "volume_Å3_per_atom": 14.82, "magnetic_order": "antiferromagnetic", "kind_of_order_is_decided_in_this_method": true, "net_moment_μB_per_formula_unit": 0.0, "formation_energy_with_spin_orbit_eV_per_atom": -2.32, "band_gap_with_spin_orbit_eV": 1.22, "dimensions_of_bonding": 3, "is_polar": true, "nearest_neighbours_Å": {"H–O": 1.2, "P–O": 1.49, "Mn–O": 1.92, "Fr–O": 3.17}, "neighbours": {"Fr": "12 O at 3.17 to 3.87 Å [4 more O at 4.13 to 4.15 Å]", "Mn": "6 O (2 at 1.92, 2 at 1.93 and 2 at 2.19 Å) [MnO₆ octahedron, uneven bonds, angles 84 to 94°]", "H": "2 O at 1.20 Å (176° apart)", "P1 and P2": "4 O at 1.49 to 1.61 Å", "O1": "1 H at 1.20 Å, 1 P at 1.52 Å and 1 Fr at 3.17 Å", "O2": "1 P at 1.49 Å, 1 Mn at 2.19 Å (P–O–Mn 134°) and 2 Fr at 3.30 and 3.87 Å", "O3": "2 P at 1.61 Å (129° apart) and 1 Fr at 3.72 Å", "O4 and O5": "1 P at 1.51 to 1.53 Å, 1 Mn at 1.92 to 1.93 Å (P–O–Mn 133 to 148°) and 1 Fr at 3.35 to 3.51 Å"}, "shortest_distances_of_other_pairs_Å": {"Fr–P": 3.8}, "lowest_mixture_of_other_formulas": [{"formula": "MnHP2O7", "space_group": "P2_1/c", "share_of_atoms": 0.688, "formation_energy_eV_per_atom": -2.2, "structure_is_from": "the Materials Project"}, {"formula": "FrPO3", "space_group": "P2_1/c", "share_of_atoms": 0.312, "formation_energy_eV_per_atom": -2.504, "structure_is_by_analogy": true}], "energy_above_that_mixture_meV_per_atom": -26}, "notes_on_the_results": {"notes": ["Through its 6 O, Mn shares corners with 6 P. Through its 4 O, P1 shares corners with 2 Mn and 2 P (P–O–P 129°). Through its 4 O, P2 shares corners with 2 Mn and 1 P (P–O–P 129°). That count leaves out Fr.", "The formation energy is relative to bcc Fr (a calculated form, as the solid has never been made), Mn's fitted energy, H₂ molecules, black P (measured enthalpies usually start from red P or else from white P, which lies higher) and O₂'s fitted energy.", "The relaxed crystal is itself among the listed phases, one built by analogy with a form of CsMnHP₃O₁₀.", "Occupations of the d shells' natural orbitals, out of 1 for each spin, with U = 1.7 eV on Mn: Mn, majority 1.00, 0.99 × 2, 0.98, 0.40 and minority 0.22, 0.13, 0.08, 0.06, 0.05.", "The electrons with a U may settle in several states, and this is the lowest that a search found in this cell."]}, "run_times": {"relaxation_and_ground_state": ["r²SCAN+U single point, 7 runs (16 atoms, spin-polarised): from 40 s (36 k-points, light settings) to 78 s (45 k-points) on 4 vCPUs (Intel Xeon), summing to 7.5 min.", "r²SCAN+U single point, 11 runs (spin-polarised): from 18 s (32 atoms, 18 k-points, light settings) to 69 s (16 atoms, 192 k-points) on 16 vCPUs (Intel Xeon), summing to 6.7 min.", "r²SCAN+U search for the lowest filling of the orbitals, 2 runs (spin-polarised, light settings): 21 s (16 atoms, 12 k-points) and 38 s (32 atoms, 9 k-points) on 4 vCPUs (Intel Xeon).", "r²SCAN+U relaxation (16 atoms, 45 k-points, spin-polarised, 9 steps): 1.8 min on 16 vCPUs (Intel Xeon).", "r²SCAN+U single point with band energies, 3 runs (32 atoms, spin-polarised): from 74 s (18 k-points, bands at 10 k-points) to 3.5 min (96 k-points, bands at 51 k-points) on 16 vCPUs (Intel Xeon), summing to 6.6 min.", "r²SCAN+U+SOC single point with band energies (32 atoms, 18 k-points, bands at 10 k-points): 3.6 min on 16 vCPUs (Intel Xeon).", "Together these used 5.5 vCPU-hours."]}}